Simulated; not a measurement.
{"formula": "Ba2Pd6GaSi", "space_group": "C2/m", "property": "orbital make-up of the electronic states", "method": {"name": "r²SCAN, with Löwdin's projections of the states", "program": "our DFT code", "known_error": "In our tests on 61 crystals, our DFT code and VASP agreed within 0.05 eV on a centre and 1 point on a share nine times in ten, but another choice of orbitals often changes a share by 10 to 60% of itself, and typically moves a centre by 0.1 eV, or by 0.3 for an early metal's d and 0.7 for a metal's p."}, "notes": ["Our DFT code projects the states on free atoms' orbitals, made orthogonal by Löwdin's method, and our own script averages over energy, so counts and shares are approximate.", "A shell's centre is the mean energy of the middle 80% of its filled states, over all its element's atoms, and its marks are the means around their 10% and 90% points. Its count includes its share of the bonds, so a formally empty shell has one too.", "Energies are from the Fermi level, and states are counted down to −12 eV, or −17 for Ba 5p, Ga 4s, Ga 4p and Si 3p. A shell may have gaps between its marks, so its centre is a mean and needn't be a level. Weight in a distant band can pull a mark far out, and the centre too.", "Densities of states are of both spins, and are converged to about 5%, except beside narrow peaks and in dips. Those at the Fermi level are averaged over about 0.1 eV, so beside a steep edge they take in its tail.", "The rest of the states lies in shells that aren't named, such as most elements' outer s, or in no orbital, as between the atoms. Most metals' empty p shells aren't projected on, so their neighbours' counts and shares take in part of that weight.", "The empty d shell of Ba is projected on for the shares, and not for the counts.", "The d shell of Ba is wide enough to take in part of the neighbours' states, so its weight at the Fermi level can be too high.", "These states are calculated without spin–orbit coupling, which would split Ba 5p."], "values": {"filled_shells": {"Ba 5p": {"electrons_per_atom": 6.0, "centre_eV": -13.53, "lower_mark_eV": -13.7, "upper_mark_eV": -12.9}, "Pd 4d": {"electrons_per_atom": 9.4, "centre_eV": -2.94, "lower_mark_eV": -4.5, "upper_mark_eV": -1.7}, "Ga 4s": {"electrons_per_atom": 1.3, "centre_eV": -6.82, "lower_mark_eV": -7.7, "upper_mark_eV": -2.7}, "Ga 4p": {"electrons_per_atom": 2.3, "centre_eV": -2.65, "lower_mark_eV": -5.4, "upper_mark_eV": -0.6}, "Si 3p": {"electrons_per_atom": 2.9, "centre_eV": -3.43, "lower_mark_eV": -5.6, "upper_mark_eV": -0.5}}, "states_at_the_fermi_level_per_eV_per_atom": 0.36, "mean_states_per_eV_per_atom_in_ranges_from_the_fermi_level": {"−1.5 to 0 eV": 0.42, "−0.3 to 0 eV": 0.25, "0 to 0.3 eV": 0.37, "0 to 1.5 eV": 0.41}, "shares_at_the_fermi_level_percent": {"Pd 4d": 31, "Si 3p": 20, "Ba 5d": 13, "Ga 4p": 13, "Ga 4s": 1, "the rest": 22}, "states_at_the_fermi_level_per_eV_per_atom_of_its_element": {"Ba 5d": 0.23, "Pd 4d": 0.19, "Ga 4s": 0.03, "Ga 4p": 0.45, "Si 3p": 0.72}}, "structure": {"cell": {"a": 11.976, "b": 5.813, "c": 7.878, "beta": 128.65}, "sites": [["Ba", "4i", 0.2601, 0, 0.8148], ["Pd", "4i", 0.251, 0, 0.3618], ["Pd", "8j", 0.0326, 0.242, 0.2985], ["Ga", "2a", 0, 0, 0], ["Si", "2d", 0, 0.5, 0.5]], "relaxed_in": "r²SCAN", "starting_structure": "a calculated one from the Alexandria database"}, "ground_state": {"method": "r²SCAN", "program": "our DFT code", "energy_above_hull_meV_per_atom": 23, "magnetic_order": "none"}, "notes_on_the_results": {"notes": ["Within 1.5 eV of the Fermi level the density of states, per eV and atom and averaged over about 0.1 eV, is highest (1.21) at the lower end of that range. Within 1.5 eV of the Fermi level it is lowest (0.20) at −0.30 eV."]}, "run_times": {"this_property": ["Our DFT code, r²SCAN single point with density of states, 2 runs (10 atoms, 7×7×7 k-mesh, 13×13×13 k-mesh for the density of states): 55 to 59 s each on 16 vCPUs (AMD EPYC).", "Of these, the runs added for the analysis of the shells (methods run: r²SCAN) used 15 vCPU-minutes.", "Of these, the runs added for the analysis of the Fermi level (methods run: r²SCAN) used 16 vCPU-minutes.", "A calculation may also rest on runs that weren't added for it."]}}